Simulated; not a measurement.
{"step": "SiH4* → SiH3* + H*", "covered_by": "acac*, 3 in the cell, or 1.9 a nm²", "abbreviations": {"acac": "acetylacetonate, C5H7O2"}, "face": "Ir(111)", "about": "Part of a network of reactions for the thermal atomic layer deposition of Ir on itself. The slab was cut from the crystal at rev-vdW-DF2's lattice (a = 3.859 Å), and is 11.1 Å thick, with its lowest 67% of atoms held. In rev-vdW-DF2's tests of this slab with Cl, CO and an adatom, a finer k-mesh than the energies' moved an energy of adsorption by up to 0.02 eV (1.0%), a wider cell (where the site was the same) by 0.05 eV (2.3%), and more held layers by 0.06 eV (2.9%), where the percentages are of those energies' mean size.", "method": "Plane-wave PAW DFT in our DFT code. rev-vdW-DF2 made the structures and vibrations, from starts that learned potentials proposed, and r²SCAN+rVV10, optB88-vdW and RPBE are single points on those structures. optB88-vdW is close kin to rev-vdW-DF2, so their agreement shows little. RPBE has no dispersion, so it binds large fragments too weakly, to the slab and to each other. A star marks what is adsorbed. Energies are electronic, with no zero-point energy unless they say so. PET-MAD ran with D3 dispersion. The slab is Ir150, with its lowest 100 atoms held, in a cell of 1.61 nm² by 30 Å, with a dipole correction. Its k-mesh is 2×2 shifted for structures and 3×3 shifted for energies, which are extrapolated from a Gaussian smearing of 0.2 eV. Each energy had a search for lower electronic states. rev-vdW-DF2's also tested for a magnet, and the other methods have spin only where it found one. In a bond or a structure the slab's atoms are marked (s) and the layer's (l), and z is from the slab's highest atom under the layer alone. Atoms count as bonded within 1.22 times the sum of their covalent radii plus 0.1 Å, and hollows of different stacking aren't told apart. Wavenumbers are with the slab held still, so by the reduced mass the stretch of a bond to one of its atoms is too low, by up to about half where that atom is much the lighter. The layer is held still too, so the stretch of a heavy atom's bond to one of its light atoms can be several times too low. The layer's copies are spectators, and whatever the equation names is added to them. Every structure has that same count, which stay whole on the slab but are arranged anew, and its energy is taken against the layer alone, as its own search arranged it, which needn't be the lowest way. What is added can squeeze the spectators into the rest of a small cell, which can cost more than on a wide face at this coverage. Only a metal atom that is added, bare or in a complex, may bond to spectators, and not if one of its ligands is their like. Any other bond to one counts as another species, and so as another step. Whether such a layer would form, or last at a process's temperature, isn't tested here. Each reactant and product is at its lowest found, in a cell of its own with the whole layer. But SiH4* was sought by landing the free molecule, so a lower form may lie behind a barrier. A path may pass through such a form, and the values still count from the given one.", "the_layer_alone_in_rev-vdW-DF2": {"copies_by_their_bonds": {"C to 1 Ir (×2); O to 1 Ir (×2)": 3}}, "search": "The learned potential PET-MAD began 18 scans and 40 guesses with the bonds half made, and refined the lowest. DFT tried 1 of its lowest paths, and a lower one may exist. Moves between sites, of the spectators too, are taken to be faster than the step.", "known_errors": ["Against 15 barriers of small molecules on Ru, Rh, Ir and NiAl, derived from measurements (three are those of functionals that match molecular beams, one of them RPBE), the mean absolute error was 0.41 eV (46% of the mean size) in rev-vdW-DF2, 0.50 (55%) in r²SCAN+rVV10, 0.35 (39%) in optB88-vdW and 0.16 (18%) in RPBE. On average rev-vdW-DF2 put the 7 from the gas 0.56 eV (77%) too low, the 5 splittings on the surface 0.29 eV (31%) too low and the 3 recombinations 0.28 eV (22%) too high. In rev-vdW-DF2, 29 differences between them of over 0.2 eV (0.87 on average) were 58% off, and 86% had the right sign. So rev-vdW-DF2 missed our pass mark (0.2 eV and 25%, with differences under 50% off and 85% right in sign). RPBE met it. Trends between faces are barely tested. No measured case had a halogen, a precursor or a large ligand, or was on Mo or a silicide.", "That check is of clean faces. Among spectators only two values were checked, water's binding among O on Ru and CO's barrier to burning among O on Rh (with 0.44 of a layer, against the measured 0.5), and the mean absolute error was 0.18 eV (20% of the mean size) in rev-vdW-DF2, 0.33 (37%) in r²SCAN+rVV10, 0.18 (21%) in optB88-vdW and 0.27 (30%) in RPBE. These are too few for a pass.", "A lower arrangement may exist. A fragment that is no step's reactant has seldom had such a start.", "Of 161 random states and tops on covered faces, a search twice as long from another seed found one lower by over 0.1 eV for 29 (18%), by 1.12 eV at most, and only a higher one for 25. It found one for 1 of the 2 that had none.", "In 14 random cases with no spin in the narrower cells, VASP's r²SCAN+rVV10 gave the saddles' heights over their two ends within 0.008 eV of this program's on average (1.0% of their mean size), and 0.04 eV at worst."], "outcome": "On the lowest proposed path DFT couldn't converge this step's saddle, so the barrier is only an estimate, which may be too high or too low. The top is no stationary point: DFT relaxed it with its reacting coordinates held where PET-MAD's path was highest, and with springs on any other bond within the adsorbate that was about to part. Its distances from the slab were held too, as a first relaxation slid away from that point or was otherwise unsound. ", "reaction_energy_eV": {"covered": {"rev-vdW-DF2": -2.28, "r²SCAN+rVV10": -2.69, "optB88-vdW": -2.05, "RPBE": -1.76, "range": "0.93 eV, 42% of their mean size (0.64 eV without RPBE)", "signs": "agree"}}, "in_rev-vdW-DF2": {"apart": {"SiH4*": "it lies clear of the slab", "H*": "H to 1 Ir", "SiH3*": "Si to 3 Ir; H to 1 Ir"}, "at_the_top": {"bonds_to_the_slab_Å": "none, and the nearest contact is 2.44 Å", "own_bonds_Å": {"Si1–H2": 1.49, "Si1–H3": 1.51, "Si1–H4": 1.48, "Si1–H5": 1.5}, "bader_charge_e": 0.02, "bader_charges_e": {"Si1": 2.6, "H2": -0.66, "H3": -0.6, "H4": -0.65, "H5": -0.67}, "work_function_eV": {"the_layer_alone": 4.07, "with_it": 4.03}, "wavenumbers_cm-1": "28 58 94 146 158 316 849 857 862 927 938 1962 2125 2164 2227", "to_the_nearest_spectators_Å": ["Si1–H(l) 2.72", "Si1–O(l) 3.01", "Si1–H(l) 3.59"]}}, "notes": ["Some of the clean face's values are from a cell of another width.", "In RPBE the reactant lies above the free molecule at this structure, so barriers and rates from that state mean little there."], "doubts": ["The barrier to getting through the layer from the gas has no estimate here, and may be what limits this step.", "Some of these results are doubtful; see the notes after them."], "notes_on_the_results": {"doubts": ["In rev-vdW-DF2 2 of 4 starts of SiH4* didn't stay as they were. The lowest of those became SiH2* + 2 H*, 2.11 eV below the given state, which may be short-lived.", "On PET-MAD 49 of 56 starts of SiH4* broke up, so it may split where it reaches the slab, as most of those starts put it in a ready hole in the layer. Its state is only the lowest that stayed whole.", "SiH3* is 0.10 eV higher in rev-vdW-DF2 in the lowest pose found with no bond past the usual limit."]}, "run_times": ["a search for a fragment's layers with the learned potential PET-MAD (276 atoms): 7,503 s on 16 vCPUs (AMD EPYC).", "anneals by molecular dynamics, and relaxations with a learned potential, and not DFT (192 atoms): 112 s on one shared H100.", "relaxations with a learned potential, and not DFT (192 atoms): 3 s on one shared H100.", "rev-vdW-DF2 relaxation of a slab in our DFT code, 4 runs (192 atoms): 478 to 902 s each on 16 vCPUs (AMD EPYC).", "a run of our DFT code that needed more memory, 3 runs (192 to 197 atoms): 225 to 340 s each on 16 vCPUs (AMD EPYC).", "rev-vdW-DF2 single point on a slab in our DFT code, with a search for lower electronic states, 3 runs (192 to 197 atoms): 755 to 864 s each on 32 vCPUs (AMD EPYC).", "a search for a fragment's poses with the learned potential PET-MAD (155 atoms): 454 s on 16 vCPUs (AMD EPYC).", "a search for a fragment's poses among spectators with the learned potential PET-MAD (197 atoms): 1,492 s on 16 vCPUs (Intel Xeon).", "a search for a step's saddles with the learned potential PET-MAD (197 atoms): 2,510 s on 16 vCPUs (AMD EPYC).", "rev-vdW-DF2 search for a saddle and its ends in our DFT code, with the learned potential PET-MAD choosing the steps (197 atoms): 23,061 s on 16 vCPUs (Intel Xeon).", "r²SCAN+rVV10 single point on a slab in our DFT code, with a search for lower electronic states, 2 runs (192 to 197 atoms): 957 to 1,216 s each on 16 vCPUs (AMD EPYC, Intel Xeon).", "optB88-vdW single point on a slab in our DFT code, with a search for lower electronic states, 2 runs (192 to 197 atoms): 347 to 366 s each on 16 vCPUs (AMD EPYC).", "RPBE single point on a slab in our DFT code, with a search for lower electronic states, 2 runs (192 to 197 atoms): 208 to 283 s each on 16 vCPUs (AMD EPYC).", "rev-vdW-DF2 single point on a slab in our DFT code, with a search for lower electronic states (192 atoms): 160 s on 16 vCPUs (AMD EPYC).", "rev-vdW-DF2 relaxation of a held top in our DFT code, with the learned potential PET-MAD choosing the steps (197 atoms): 383 s on 16 vCPUs (AMD EPYC).", "rev-vdW-DF2 force constants of an adsorbate by finite differences in our DFT code (197 atoms): 1,581 s on 16 vCPUs (AMD EPYC)."]}